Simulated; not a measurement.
{"formula": "CaCuBi", "space_group": "P6_3/mmc", "property": "surface energy and work function", "of": {"face": "(1 0 -1 2)", "termination": "CuBi, with 2 Ca at 0.47 Å beneath it as cut"}, "method": {"name": "r²SCAN+rVV10 on a slab", "program": "dft", "known_error": "In our r²SCAN tests, work functions were 0.2 eV too low on average and up to 0.7 (37 faces of 16 crystals), and five elements' mean surface energies within 21% of measurement; compounds' are untested."}, "notes": ["The surface stress is rough: in our test on one face of a metal, it went from 0.8 to 1.9 N/m with the mesh and the thickness.", "The cut breaks 11.6 Ca–Bi (3.33 Å), 11.6 Ca–Cu (3.33 Å) and 3.9 Cu–Bi (2.62 Å) bonds per nm², for the two new faces together.", "The slab is bare and stoichiometric. A learned potential (PET-OMat) chose its cut and starting positions, from which r²SCAN+rVV10 relaxed it, with its middle held. A reconstruction may have been missed, and no other thickness was tried.", "The values leave out spin–orbit coupling."], "caution": "Some of these results are doubtful; see the notes after them.", "structure": {"cell": {"a": 4.538, "c": 8.198}, "sites": [["Ca", "2a", 0, 0, 0], ["Cu", "2c", "1/3", "2/3", 0.25], ["Bi", "2d", "1/3", "2/3", 0.75]], "relaxed_in": "r²SCAN+rVV10", "starting_structure": "a calculated one from the Materials Project", "slab": {"atoms": 30, "thickness_A": 14.2, "surface_cell": {"a": 4.54, "b": 11.36, "gamma": 90.0}}}, "values": {"surface_energy_J_per_m2": 0.79, "work_function_eV": 3.52, "tensile_surface_stress_averaged_over_directions_N_per_m": 1.0, "outer_atoms_move_out_from_slab_middle_A": {"Cu": -0.94, "Bi": 0.11}}, "ground_state": {"method": "r²SCAN+rVV10", "program": "dft", "energy_above_hull_meV_per_atom": 53, "magnetic_order": "none"}, "notes_on_the_results": {"notes": ["Relaxing forms new Cu–Bi bonds of 2.87 Å in place of severed ones.", "It moves Cu atoms by up to 1.1 Å, so the values are of a face that has rearranged, and may no longer end as it was cut.", "Relaxed in a learned potential, the crystal itself gains a little by distorting, which may have lowered this surface energy by up to 0.04 J/m².", "The remaining notes are on the crystal's structure and ground state.", "The ground state's bands, in r²SCAN+rVV10, touch or overlap only slightly, and that functional can close a real gap.", "Spin–orbit coupling takes the ground state's density of states at the Fermi level from 0.03 to 0.06 per eV per atom."]}, "run_times": {"this_property": ["The learned potential PET-OMat, first guess at the structure, which DFT may not use (6 atoms): 9 s on 4 vCPUs (AMD EPYC).", "The learned potential PET-OMat, screening and relaxations of candidate slabs, 3 runs (at most 112 atoms): from 28 s (1 face) to 4.0 min (13 faces) on 16 vCPUs, summing to 5.2 min.", "r²SCAN+rVV10 relaxation in a fixed cell, 4 runs (cell with vacuum): from 36 s (24 atoms, 40 k-points, 4 steps) to 70 s (24 atoms, 40 k-points, 7 steps) on 16 vCPUs (AMD EPYC), summing to 3.5 min.", "r²SCAN+rVV10 single point, 5 runs: from 16 s (12 atoms, 672 k-points) to 47 s (30 atoms, 60 k-points, cell with vacuum) on 16 vCPUs (AMD EPYC), summing to 2.9 min.", "r²SCAN+rVV10 single point, 2 runs (6 atoms): 48 s (1,428 k-points) and 77 s (1,380 k-points) on 4 vCPUs (AMD EPYC).", "r²SCAN+rVV10 single point with band energies (24 atoms, 84 k-points, bands at 22 k-points, cell with vacuum): 62 s on 16 vCPUs (AMD EPYC).", "Together these used 3.5 vCPU-hours.", "These runs were for 4 cuts of its faces together."]}}